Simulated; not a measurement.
{"formula": "CuClF10", "space_group": "P2_1/c", "property": "relaxed structure and formation energy", "method": {"name": "r²SCAN+rVV10", "program": "dft", "known_error": "On crystals of molecules or chains in our tests, it missed measured formation enthalpies by 0.07 eV per atom and volumes by 3% on average; but in 131 F-rich crystals, r²SCAN+rVV10, mostly without a U, made every volume smaller than the measured one, by 6% on average. Its competing phases and elements may have used any of our builds. Put on one zero, their energies agreed within 0.13 meV per atom in nine of ten, but about one magnetic run in fifty ended in another state."}, "notes": ["A learned potential took the relaxation's first steps, and DFT finished it. No distortion of lower symmetry was looked for, except any that an order of spins or orbitals brings, so the crystal may be unstable against one.", "The hull is built from a list of measured and predicted phases of these elements, in the same method. Most of those were relaxed by a learned potential and then loosely by DFT, which in a few left the potential's cell as it was.", "In our tests the cohesive energies of 22 transition metals missed by 0.4 eV per atom on average, and a compound carries its elements' errors in proportion.", "The cohesive energy is relative to free atoms, and not to free molecules.", "A label such as F1 counts that element's sites, in the structure's order.", "The formation energy is relative to fcc Cu, Cl₂ molecules and F₂ molecules.", "r²SCAN+rVV10 puts Cu's and Ag's filled d levels too high, so such a compound's gap is typically 1 to 2 eV too narrow, and can close."], "caution": "Some of these results are doubtful; see the notes after them.", "structure": {"cell": {"a": 4.31, "b": 8.787, "c": 8.095, "beta": 97.46}, "sites": [["Cu", "2a", 0, 0, 0], ["Cl", "2d", 0.5, 0, 0.5], ["F", "4e", 0.0403, 0.1652, 0.8852], ["F", "4e", 0.2348, 0.5965, 0.3748], ["F", "4e", 0.2387, 0.0458, 0.3484], ["F", "4e", 0.2927, 0.6422, 0.0416], ["F", "4e", 0.331, 0.1045, 0.6235]], "relaxed_in": "r²SCAN+rVV10", "before_relaxation": {"source": "a calculated one from the Materials Project", "space_group": "P2_1/c", "cell": {"a": 4.377, "b": 8.826, "c": 8.112, "beta": 97.14}, "sites": [["Cu", "2a", 0, 0, 0], ["Cl", "2d", 0.5, 0, 0.5], ["F", "4e", 0.0311, 0.1662, 0.8854], ["F", "4e", 0.2377, 0.5926, 0.3744], ["F", "4e", 0.2481, 0.0488, 0.3454], ["F", "4e", 0.2857, 0.6416, 0.0389], ["F", "4e", 0.3297, 0.1062, 0.6229]]}}, "values": {"formation_energy_eV_per_atom": -0.841, "energy_above_hull_meV_per_atom": 102, "cohesive_energy_eV_per_atom": 2.03, "band_gap_eV": 0.41, "gap_is_direct": false, "least_direct_gap_eV": 0.46, "density_g_per_cm3": 3.16, "volume_Å3_per_atom": 12.67, "magnetic_order": "none", "dimensions_of_bonding": 0, "is_polar": false, "nearest_neighbours_Å": {"Cl–F": 1.6, "Cu–F": 1.74}, "neighbours": {"Cu": "4 F at 1.74 Å [CuF₄ square]", "Cl": "6 F (4 at 1.60 and 2 at 1.61 Å)", "F1 and F2": "1 Cu at 1.74 Å", "F3, F4 and F5": "1 Cl at 1.60 to 1.61 Å"}, "lowest_mixture_of_other_formulas": [{"formula": "ClF5", "space_group": "Cmc2_1", "share_of_atoms": 0.5, "formation_energy_eV_per_atom": -0.723, "structure_is_from": "the Materials Project"}, {"formula": "CuF3", "space_group": "R-3c", "share_of_atoms": 0.333, "formation_energy_eV_per_atom": -1.698, "structure_is_from": "our own calculations"}, {"formula": "F2", "space_group": "Cmce", "share_of_atoms": 0.167, "formation_energy_eV_per_atom": -0.092, "structure_is_from": "the Materials Project"}], "energy_above_that_mixture_meV_per_atom": 102}, "measured": ["Measured: volume 14.78 Å³/atom (diffraction)."], "notes_on_the_results": {"notes": ["With a gap as narrow as this crystal's, r²SCAN+rVV10 can put the wrong valley lowest, as it does in Ge.", "The strongest bonds, judged by their lengths, form separate ClF₆ and CuF₄ groups, and the shortest contact between those is F–F at 2.34 Å.", "Another structure of this formula, one from the Materials Project in space group Pmna, lies 13 meV per atom above the crystal.", "No lower state came from starting with parallel or opposed spins.", "The band gap is indirect, from the zone-boundary point k = (0.5, 0, 0) to Γ. The least direct gap lies at Γ. Here k is in the reciprocal axes of the conventional cell."]}, "run_times": {"relaxation_and_ground_state": ["The learned potential PET-MAD, first guess at the structure, which DFT may not use (24 atoms): 11 s on 4 vCPUs (AMD EPYC).", "r²SCAN+rVV10 single point, 4 runs (24 atoms): from 8 s (54 k-points, light settings) to 22 s (160 k-points) on 16 vCPUs, summing to 51 s.", "r²SCAN+rVV10 relaxation, 2 runs (24 atoms): 8 s (120 k-points, 2 steps) and 23 s (60 k-points, 11 steps) on 16 vCPUs (AMD EPYC).", "r²SCAN+rVV10 single point with band energies, 2 runs (24 atoms, 84 k-points): 9 s (bands at 20 k-points) and 21 s (bands at 148 k-points) on 16 vCPUs (AMD EPYC).", "Together these used 31 vCPU-minutes."]}}